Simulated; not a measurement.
{"series": "Responses to fields and strains: AlN with n B on cation sites and n Lu on cation sites, in a cell of 48 formula units, stress-free", "what_changes": "the number n", "about": "These values are gathered from the members' own records, and the series may have further members that aren't given here. A pair of members is compared in the methods that have both. The methods disagree on it if two put it in opposite orders, each by more than any stated margin, and it's otherwise too close to tell if one is within that margin. Signs are counted likewise. A percentage is null where the mean size is within the margin. Agreement between methods doesn't show that they're right.", "quantities": [{"quantity": "the wurtzite phase's static permittivity along c", "methods_and_checks": ["DFT, for one domain at 0 K, from structures that the learned potential PET-MAD proposed. Each functional has its own relaxations. Against measurements, the static permittivity of stress-free cells in r²SCAN+rVV10 had errors of −35 to +15% (9 values) in AlN and its alloys."], "members": [{"member": "n = 0 (Al48N48)", "r²SCAN+rVV10": 9.15, "r²SCAN": 9.17, "PBEsol": 9.79, "LDA": 9.53, "HSE06": 9.15}, {"member": "n = 2 (Al44B2Lu2N48)", "r²SCAN+rVV10": 9.58, "r²SCAN": 9.61, "PBEsol": 10.21, "LDA": 9.94, "HSE06": 9.55}, {"member": "n = 4 (Al40B4Lu4N48)", "r²SCAN+rVV10": 10.52, "r²SCAN": 10.59, "PBEsol": 11.09, "LDA": 10.79, "HSE06": 10.41}, {"member": "n = 8 (Al32B8Lu8N48)", "r²SCAN+rVV10": 13.23, "r²SCAN": 13.24, "PBEsol": 14.62, "LDA": 12.55, "HSE06": 13.43}], "agreement": {"margin": 0.05, "all methods": {"on_each_member's_sign": {"agree": 4, "disagree": 0}, "on_each_pair's_order": {"agree": 6, "disagree": 0}}, "r²SCAN against r²SCAN+rVV10": {"on_each_member's_sign": {"agree": 4, "disagree": 0}, "on_each_pair's_order": {"agree": 6, "disagree": 0}, "mean_difference": 0.0325, "mean_absolute_difference_as_percent_of_the_mean_size": 0.3, "mean_absolute_difference_in_changes_between_members_as_percent_of_their_mean_size": 1.4}, "PBEsol against r²SCAN+rVV10": {"on_each_member's_sign": {"agree": 4, "disagree": 0}, "on_each_pair's_order": {"agree": 6, "disagree": 0}, "mean_difference": 0.807, "mean_absolute_difference_as_percent_of_the_mean_size": 7.6, "mean_absolute_difference_in_changes_between_members_as_percent_of_their_mean_size": 18.7}, "LDA against r²SCAN+rVV10": {"on_each_member's_sign": {"agree": 4, "disagree": 0}, "on_each_pair's_order": {"agree": 6, "disagree": 0}, "mean_difference": 0.0825, "mean_absolute_difference_as_percent_of_the_mean_size": 4.0, "mean_absolute_difference_in_changes_between_members_as_percent_of_their_mean_size": 24.8}, "HSE06 against r²SCAN+rVV10": {"on_each_member's_sign": {"agree": 4, "disagree": 0}, "on_each_pair's_order": {"agree": 6, "disagree": 0}, "mean_difference": 0.015, "mean_absolute_difference_as_percent_of_the_mean_size": 0.8, "mean_absolute_difference_in_changes_between_members_as_percent_of_their_mean_size": 7.3}}}, {"quantity": "the wurtzite phase's e33, in C/m²", "methods_and_checks": ["DFT, for one domain at 0 K, from structures that the learned potential PET-MAD proposed. Each functional has its own relaxations. Against measurements, the constants e of stress-free cells in r²SCAN+rVV10 had errors of −13 to +24% (14 values) in AlN and its alloys."], "members": [{"member": "n = 0 (Al48N48)", "r²SCAN+rVV10": 1.51, "r²SCAN": 1.46, "PBEsol": 1.59, "LDA": 1.64, "HSE06": 1.53}, {"member": "n = 2 (Al44B2Lu2N48)", "r²SCAN+rVV10": 1.52, "r²SCAN": 1.47, "PBEsol": 1.6, "LDA": 1.66, "HSE06": 1.55}, {"member": "n = 4 (Al40B4Lu4N48)", "r²SCAN+rVV10": 1.6, "r²SCAN": 1.54, "PBEsol": 1.67, "LDA": 1.74, "HSE06": 1.62}, {"member": "n = 8 (Al32B8Lu8N48)", "r²SCAN+rVV10": 1.63, "r²SCAN": 1.63, "PBEsol": 1.44, "LDA": 2.21, "HSE06": 1.75}], "agreement": {"margin": 0.015, "all methods": {"on_each_member's_sign": {"agree": 4, "disagree": 0}, "on_each_pair's_order": {"agree": 2, "disagree": 3, "too_close_to_tell": 1}}, "r²SCAN against r²SCAN+rVV10": {"on_each_member's_sign": {"agree": 4, "disagree": 0}, "on_each_pair's_order": {"agree": 5, "disagree": 0, "too_close_to_tell": 1}, "mean_difference": -0.04, "mean_absolute_difference_as_percent_of_the_mean_size": 2.6, "mean_absolute_difference_in_changes_between_members_as_percent_of_their_mean_size": 40.9}, "PBEsol against r²SCAN+rVV10": {"on_each_member's_sign": {"agree": 4, "disagree": 0}, "on_each_pair's_order": {"agree": 2, "disagree": 3, "too_close_to_tell": 1}, "mean_difference": 0.01, "mean_absolute_difference_as_percent_of_the_mean_size": 6.7, "mean_absolute_difference_in_changes_between_members_as_percent_of_their_mean_size": 186.4}, "LDA against r²SCAN+rVV10": {"on_each_member's_sign": {"agree": 4, "disagree": 0}, "on_each_pair's_order": {"agree": 5, "disagree": 0, "too_close_to_tell": 1}, "mean_difference": 0.247, "mean_absolute_difference_as_percent_of_the_mean_size": 15.8, "mean_absolute_difference_in_changes_between_members_as_percent_of_their_mean_size": 306.8}, "HSE06 against r²SCAN+rVV10": {"on_each_member's_sign": {"agree": 4, "disagree": 0}, "on_each_pair's_order": {"agree": 5, "disagree": 0, "too_close_to_tell": 1}, "mean_difference": 0.0475, "mean_absolute_difference_as_percent_of_the_mean_size": 3.0, "mean_absolute_difference_in_changes_between_members_as_percent_of_their_mean_size": 70.5}}}, {"quantity": "the wurtzite phase's d33 with its plane clamped, in pm/V", "methods_and_checks": ["DFT, for one domain at 0 K, from structures that the learned potential PET-MAD proposed. Each functional has its own relaxations. Against measurements, the constants d of stress-free cells in r²SCAN+rVV10 had errors of −22 to +28% (9 values) in AlN and its alloys."], "members": [{"member": "n = 0 (Al48N48)", "r²SCAN+rVV10": 3.92, "r²SCAN": 3.81, "PBEsol": 4.48, "LDA": 4.43, "HSE06": 4.02}, {"member": "n = 2 (Al44B2Lu2N48)", "r²SCAN+rVV10": 4.12, "r²SCAN": 4.0, "PBEsol": 4.68, "LDA": 4.64, "HSE06": 4.24}, {"member": "n = 4 (Al40B4Lu4N48)", "r²SCAN+rVV10": 4.68, "r²SCAN": 4.54, "PBEsol": 5.28, "LDA": 5.26, "HSE06": 4.78}, {"member": "n = 8 (Al32B8Lu8N48)", "r²SCAN+rVV10": 5.98, "r²SCAN": 5.97, "PBEsol": 6.05, "LDA": 7.7, "HSE06": 6.42}], "agreement": {"margin": 0.05, "all methods": {"on_each_member's_sign": {"agree": 4, "disagree": 0}, "on_each_pair's_order": {"agree": 6, "disagree": 0}}, "r²SCAN against r²SCAN+rVV10": {"on_each_member's_sign": {"agree": 4, "disagree": 0}, "on_each_pair's_order": {"agree": 6, "disagree": 0}, "mean_difference": -0.095, "mean_absolute_difference_as_percent_of_the_mean_size": 2.0, "mean_absolute_difference_in_changes_between_members_as_percent_of_their_mean_size": 5.9}, "PBEsol against r²SCAN+rVV10": {"on_each_member's_sign": {"agree": 4, "disagree": 0}, "on_each_pair's_order": {"agree": 6, "disagree": 0}, "mean_difference": 0.448, "mean_absolute_difference_as_percent_of_the_mean_size": 9.6, "mean_absolute_difference_in_changes_between_members_as_percent_of_their_mean_size": 23.6}, "LDA against r²SCAN+rVV10": {"on_each_member's_sign": {"agree": 4, "disagree": 0}, "on_each_pair's_order": {"agree": 6, "disagree": 0}, "mean_difference": 0.832, "mean_absolute_difference_as_percent_of_the_mean_size": 17.8, "mean_absolute_difference_in_changes_between_members_as_percent_of_their_mean_size": 54.7}, "HSE06 against r²SCAN+rVV10": {"on_each_member's_sign": {"agree": 4, "disagree": 0}, "on_each_pair's_order": {"agree": 6, "disagree": 0}, "mean_difference": 0.19, "mean_absolute_difference_as_percent_of_the_mean_size": 4.1, "mean_absolute_difference_in_changes_between_members_as_percent_of_their_mean_size": 15.4}}}, {"quantity": "the wurtzite phase's thickness coupling kt², in %", "methods_and_checks": ["DFT, for one domain at 0 K, from structures that the learned potential PET-MAD proposed. Each functional has its own relaxations. Against measurements, the coupling of stress-free cells in r²SCAN+rVV10 had errors of −4 to +94% (7 values) in AlN and its alloys."], "members": [{"member": "n = 0 (Al48N48)", "r²SCAN+rVV10": 6.8, "r²SCAN": 6.4, "PBEsol": 7.6, "LDA": 7.9, "HSE06": 7.1}, {"member": "n = 2 (Al44B2Lu2N48)", "r²SCAN+rVV10": 6.9, "r²SCAN": 6.5, "PBEsol": 7.6, "LDA": 8.0, "HSE06": 7.2}, {"member": "n = 4 (Al40B4Lu4N48)", "r²SCAN+rVV10": 7.4, "r²SCAN": 7.0, "PBEsol": 8.3, "LDA": 8.8, "HSE06": 7.7}, {"member": "n = 8 (Al32B8Lu8N48)", "r²SCAN+rVV10": 7.7, "r²SCAN": 7.7, "PBEsol": 6.3, "LDA": 13.3, "HSE06": 8.6}], "agreement": {"margin": 0.15, "all methods": {"on_each_member's_sign": {"agree": 4, "disagree": 0}, "on_each_pair's_order": {"agree": 2, "disagree": 3, "too_close_to_tell": 1}}, "r²SCAN against r²SCAN+rVV10": {"on_each_member's_sign": {"agree": 4, "disagree": 0}, "on_each_pair's_order": {"agree": 5, "disagree": 0, "too_close_to_tell": 1}, "mean_difference": -0.3, "mean_absolute_difference_as_percent_of_the_mean_size": 4.2, "mean_absolute_difference_in_changes_between_members_as_percent_of_their_mean_size": 37.5}, "PBEsol against r²SCAN+rVV10": {"on_each_member's_sign": {"agree": 4, "disagree": 0}, "on_each_pair's_order": {"agree": 2, "disagree": 3, "too_close_to_tell": 1}, "mean_difference": 0.25, "mean_absolute_difference_as_percent_of_the_mean_size": 13.2, "mean_absolute_difference_in_changes_between_members_as_percent_of_their_mean_size": 218.8}, "LDA against r²SCAN+rVV10": {"on_each_member's_sign": {"agree": 4, "disagree": 0}, "on_each_pair's_order": {"agree": 5, "disagree": 0, "too_close_to_tell": 1}, "mean_difference": 2.3, "mean_absolute_difference_as_percent_of_the_mean_size": 31.9, "mean_absolute_difference_in_changes_between_members_as_percent_of_their_mean_size": 431.2}, "HSE06 against r²SCAN+rVV10": {"on_each_member's_sign": {"agree": 4, "disagree": 0}, "on_each_pair's_order": {"agree": 5, "disagree": 0, "too_close_to_tell": 1}, "mean_difference": 0.45, "mean_absolute_difference_as_percent_of_the_mean_size": 6.2, "mean_absolute_difference_in_changes_between_members_as_percent_of_their_mean_size": 56.2}}}, {"quantity": "the wurtzite phase's C33, in GPa", "methods_and_checks": ["DFT, for one domain at 0 K, from structures that the learned potential PET-MAD proposed. Each functional has its own relaxations. Against measurements, the stiffness of stress-free cells in r²SCAN+rVV10 had errors of −16 to +14% (19 values) in AlN and its alloys."], "members": [{"member": "n = 0 (Al48N48)", "r²SCAN+rVV10": 384.0, "r²SCAN": 384.0, "PBEsol": 354.0, "LDA": 371.0, "HSE06": 381.0}, {"member": "n = 2 (Al44B2Lu2N48)", "r²SCAN+rVV10": 369.0, "r²SCAN": 368.0, "PBEsol": 341.0, "LDA": 357.0, "HSE06": 365.0}, {"member": "n = 4 (Al40B4Lu4N48)", "r²SCAN+rVV10": 341.0, "r²SCAN": 340.0, "PBEsol": 317.0, "LDA": 332.0, "HSE06": 338.0}, {"member": "n = 8 (Al32B8Lu8N48)", "r²SCAN+rVV10": 272.0, "r²SCAN": 273.0, "PBEsol": 237.0, "LDA": 287.0, "HSE06": 272.0}], "agreement": {"margin": 1.5, "all methods": {"on_each_member's_sign": {"agree": 4, "disagree": 0}, "on_each_pair's_order": {"agree": 6, "disagree": 0}}, "r²SCAN against r²SCAN+rVV10": {"on_each_member's_sign": {"agree": 4, "disagree": 0}, "on_each_pair's_order": {"agree": 6, "disagree": 0}, "mean_difference": -0.25, "mean_absolute_difference_as_percent_of_the_mean_size": 0.2, "mean_absolute_difference_in_changes_between_members_as_percent_of_their_mean_size": 1.9}, "PBEsol against r²SCAN+rVV10": {"on_each_member's_sign": {"agree": 4, "disagree": 0}, "on_each_pair's_order": {"agree": 6, "disagree": 0}, "mean_difference": -29.2, "mean_absolute_difference_as_percent_of_the_mean_size": 8.6, "mean_absolute_difference_in_changes_between_members_as_percent_of_their_mean_size": 9.6}, "LDA against r²SCAN+rVV10": {"on_each_member's_sign": {"agree": 4, "disagree": 0}, "on_each_pair's_order": {"agree": 6, "disagree": 0}, "mean_difference": -4.75, "mean_absolute_difference_as_percent_of_the_mean_size": 3.6, "mean_absolute_difference_in_changes_between_members_as_percent_of_their_mean_size": 23.9}, "HSE06 against r²SCAN+rVV10": {"on_each_member's_sign": {"agree": 4, "disagree": 0}, "on_each_pair's_order": {"agree": 6, "disagree": 0}, "mean_difference": -2.5, "mean_absolute_difference_as_percent_of_the_mean_size": 0.7, "mean_absolute_difference_in_changes_between_members_as_percent_of_their_mean_size": 3.3}}}]}